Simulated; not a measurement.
{"formula": "HfAl2", "space_group": "P6_3/mmc", "property": "formation and cohesive energy", "units": {"formation energy": "eV per atom", "cohesive energy": "eV per atom"}, "notes": ["These energies are for 0 K, without zero-point motion, and without spin–orbit coupling unless their method names it.", "The starting structure is a calculated one from the Materials Project, with 12 atoms in the primitive cell.", "A method without structure_from relaxed the crystal itself. Its time sums all of its runs on this crystal, with any search of magnetic orders. A method with structure_from starts from that ground state, whose runs its time leaves out, and so does one with relaxed_again_from, which then relaxes the crystal by its own method. Runs on elements and free atoms, which many crystals share, are mostly left out too. Machines differ, so like runs' times can differ severalfold. K-points are counted before symmetry."], "notes_on_several_methods": [{"methods": ["r²SCAN in our DFT code", "r²SCAN in VASP 6.6.1", "r²SCAN+rVV10", "r²SCAN+rVV10, corrected for spin–orbit coupling", "r²SCAN, corrected for spin–orbit coupling"], "note": "In tests, the formation energies of hafnium's oxides and nitrides differed by up to 0.07 eV per atom between programs that used the same functional."}], "calculated": {"learned potentials": [{"method": "MACE-MPA-0 (a learned potential that was trained on PBE), at its own relaxed structure and not DFT's", "program": "UPET 0.3.1; MACE 0.3.16; ASE 3.30", "values": {"formation energy": -0.447}, "vCPU_hours": 0.43, "longest_run": "The learned potentials MACE-MPA-0, PET-MAD, PET-OMat and PET-OMATPES, relaxation in each (10 atoms): 32 s on 4 vCPUs (AMD EPYC)", "time_is_shared_with": ["PET-MAD", "PET-OMATPES", "PET-OMat"]}, {"method": "PET-MAD (a learned potential that was trained on r²SCAN), at its own relaxed structure and not DFT's", "program": "UPET 0.3.1; MACE 0.3.16; ASE 3.30", "values": {"formation energy": -0.51}, "vCPU_hours": 0.43, "longest_run": "The learned potentials MACE-MPA-0, PET-MAD, PET-OMat and PET-OMATPES, relaxation in each (10 atoms): 32 s on 4 vCPUs (AMD EPYC)", "time_is_shared_with": ["PET-OMATPES", "PET-OMat", "MACE-MPA-0"]}, {"method": "PET-OMat (a learned potential that was trained on PBE), at its own relaxed structure and not DFT's", "program": "UPET 0.3.1; MACE 0.3.16; ASE 3.30", "values": {"formation energy": -0.444}, "vCPU_hours": 0.43, "longest_run": "The learned potentials MACE-MPA-0, PET-MAD, PET-OMat and PET-OMATPES, relaxation in each (10 atoms): 32 s on 4 vCPUs (AMD EPYC)", "time_is_shared_with": ["PET-MAD", "PET-OMATPES", "MACE-MPA-0"]}, {"method": "PET-OMATPES (a learned potential that was trained on r²SCAN), at its own relaxed structure and not DFT's", "program": "UPET 0.3.1; MACE 0.3.16; ASE 3.30", "values": {"formation energy": -0.507}, "vCPU_hours": 0.43, "longest_run": "The learned potentials MACE-MPA-0, PET-MAD, PET-OMat and PET-OMATPES, relaxation in each (10 atoms): 32 s on 4 vCPUs (AMD EPYC)", "time_is_shared_with": ["PET-MAD", "PET-OMat", "MACE-MPA-0"]}], "the local density approximation": [{"method": "LDA", "program": "our DFT code", "notes": ["Its PAW files were made for PBE, and in tests two programs' LDA formation energies typically differed by 0.01 eV per atom, and by 0.02 in oxides."], "values": {"formation energy": -0.456}, "vCPU_hours": 0.16, "longest_run": "Our DFT code, LDA single point (12 atoms, 600 k-points): 39 s on 4 vCPUs (Intel Xeon)"}], "GGAs": [{"method": "AM05", "program": "VASP 6.6.1", "values": {"formation energy": -0.456}}, {"method": "BLYP", "program": "our DFT code", "values": {"formation energy": -0.404}, "vCPU_hours": 0.16, "longest_run": "Our DFT code, BLYP relaxation (12 atoms, 245 k-points, 5 steps): 43 s on 4 vCPUs (Intel Xeon)"}, {"method": "PBE", "program": "VASP 6.6.1", "values": {"formation energy": -0.444}}, {"method": "PBE", "program": "our DFT code", "values": {"formation energy": -0.442}, "vCPU_hours": 0.13, "longest_run": "Our DFT code, PBE single point with band energies (12 atoms, 320 k-points, bands at 125 k-points): 34 s on 4 vCPUs (AMD EPYC)"}, {"method": "PBEsol", "program": "our DFT code", "values": {"formation energy": -0.448}, "vCPU_hours": 0.16, "longest_run": "Our DFT code, PBEsol single point (12 atoms, 600 k-points): 42 s on 4 vCPUs (Intel Xeon)"}, {"method": "PBEsol", "program": "VASP 6.6.1", "values": {"formation energy": -0.448}}, {"method": "revPBE", "program": "our DFT code", "values": {"formation energy": -0.436}, "vCPU_hours": 0.15, "longest_run": "Our DFT code, revPBE single point with band energies (12 atoms, 320 k-points, bands at 112 k-points): 28 s on 4 vCPUs (AMD EPYC)"}, {"method": "RPBE", "program": "our DFT code", "values": {"formation energy": -0.434}, "vCPU_hours": 0.16, "longest_run": "Our DFT code, RPBE single point (12 atoms, 600 k-points): 42 s on 4 vCPUs (Intel Xeon)"}], "GGAs with dispersion forces": [{"method": "BEEF-vdW", "program": "VASP 6.6.1", "values": {"formation energy": -0.455}}, {"method": "optB86b-vdW", "program": "VASP 6.6.1", "values": {"formation energy": -0.443}}, {"method": "optB88-vdW", "program": "VASP 6.6.1", "values": {"formation energy": -0.433}}, {"method": "PBE+D3", "program": "our DFT code", "values": {"formation energy": -0.469}, "vCPU_hours": 0.13, "longest_run": "Our DFT code, PBE+D3 single point with band energies (12 atoms, 320 k-points, bands at 125 k-points): 33 s on 4 vCPUs (AMD EPYC)"}, {"method": "rev-vdW-DF2", "program": "VASP 6.6.1", "values": {"formation energy": -0.44}}, {"method": "revPBE+D3", "program": "our DFT code", "values": {"formation energy": -0.482}, "vCPU_hours": 0.19, "longest_run": "Our DFT code, revPBE+D3 single point with band energies (12 atoms, 320 k-points, bands at 125 k-points): 29 s on 4 vCPUs (AMD EPYC)"}, {"method": "rVV10", "program": "VASP 6.6.1", "values": {"formation energy": -0.446}}, {"method": "vdW-DF-cx", "program": "VASP 6.6.1", "values": {"formation energy": -0.443}}, {"method": "vdW-DF2", "program": "VASP 6.6.1", "values": {"formation energy": -0.421}}, {"method": "vdW-DF3-opt2", "program": "VASP 6.6.1", "values": {"formation energy": -0.441}}, {"method": "BEEF-vdW, with its ensemble's spread", "program": "VASP 6.6.1", "relaxed_again_from": "r²SCAN", "uncertainty_of_the_calculation": {"formation energy": 0.04}, "values": {"formation energy": -0.455}}], "meta-GGAs": [{"method": "LAK", "program": "VASP 6.6.1", "values": {"formation energy": -0.525}}, {"method": "MS2", "program": "VASP 6.6.1", "values": {"formation energy": -0.45}}, {"method": "OFR2", "program": "VASP 6.6.1", "notes": ["In our tests this functional took one or more elements, which it isn't run on, to energies that seem too low by over 0.1 eV per atom. A compound could do the same."], "values": {"formation energy": -0.477}}, {"method": "revTPSS", "program": "VASP 6.6.1", "notes": ["In our tests this functional took one or more elements, which it isn't run on, to energies that seem too low by over 0.1 eV per atom. A compound could do the same."], "values": {"formation energy": -0.468}}, {"method": "r²SCAN", "program": "our DFT code", "values": {"formation energy": -0.512, "cohesive energy": 5.03}, "vCPU_hours": 0.16, "H100_GPU_hours": 0.0015, "longest_run": "Our DFT code, r²SCAN single point with density of states (12 atoms, 144 k-points, 1,152-point k-mesh for the density of states): 15 s on 4 vCPUs (AMD EPYC)"}, {"method": "r²SCAN", "program": "VASP 6.6.1", "values": {"formation energy": -0.517, "cohesive energy": 5.06}}, {"method": "r²SCAN", "program": "ABINIT 10.8.3", "values": {"formation energy": -0.515}}, {"method": "r²SCAN+D3", "program": "our DFT code", "values": {"formation energy": -0.524}, "vCPU_hours": 0.25, "longest_run": "Our DFT code, r²SCAN+D3 single point (12 atoms, 600 k-points): 27 s on 4 vCPUs (AMD EPYC)"}, {"method": "r²SCAN+D4", "program": "our DFT code", "values": {"formation energy": -0.511}, "vCPU_hours": 0.22, "longest_run": "Our DFT code, r²SCAN+D4 single point (12 atoms, 600 k-points): 29 s on 4 vCPUs (AMD EPYC)"}, {"method": "r²SCAN+rVV10", "program": "our DFT code", "values": {"formation energy": -0.512, "cohesive energy": 5.24}, "vCPU_hours": 0.35, "longest_run": "Our DFT code, r²SCAN+rVV10 single point (12 atoms, 600 k-points): 23 s on 4 vCPUs (AMD EPYC)"}, {"method": "r²SCAN-L", "program": "VASP 6.6.1", "notes": ["In our tests this functional took one or more elements, which it isn't run on, to energies that seem too low by over 0.1 eV per atom. A compound could do the same."], "values": {"formation energy": -0.491}}, {"method": "SCAN", "program": "VASP 6.6.1", "values": {"formation energy": -0.468}}, {"method": "r²SCAN+rVV10, corrected for spin–orbit coupling", "program": "our DFT code", "structure_from": "r²SCAN+rVV10", "spin_orbit_shift_from": {"formation energy": "r²SCAN+rVV10+SOC in our DFT code", "cohesive energy": "r²SCAN+rVV10+SOC in our DFT code"}, "values": {"formation energy": -0.513, "cohesive energy": 5.12}, "vCPU_hours": 0.12, "longest_run": "Our DFT code, r²SCAN+rVV10+SOC single point with density of states (12 atoms, 144 k-points, 1,152-point k-mesh for the density of states): 14 s on 16 vCPUs (AMD EPYC)"}, {"method": "r²SCAN, corrected for spin–orbit coupling", "program": "our DFT code", "structure_from": "r²SCAN", "spin_orbit_shift_from": {"formation energy": "r²SCAN+SOC in our DFT code", "cohesive energy": "r²SCAN+SOC in our DFT code"}, "values": {"formation energy": -0.513, "cohesive energy": 4.92}, "vCPU_hours": 0.16, "longest_run": "Our DFT code, r²SCAN+SOC single point with density of states (12 atoms, 144 k-points, 1,152-point k-mesh for the density of states): 24 s on 16 vCPUs (Intel Xeon)"}], "hybrid functionals": [{"method": "B3LYP", "program": "our DFT code", "values": {"formation energy": -0.483}, "vCPU_hours": 0.88, "H100_GPU_hours": 0.00084, "longest_run": "Our DFT code, B3LYP relaxation (12 atoms, 75 k-points, 5 steps): 3.0 min on 16 vCPUs (AMD EPYC)"}, {"method": "HSE06", "program": "our DFT code", "values": {"formation energy": -0.503}, "vCPU_hours": 1.1, "H100_GPU_hours": 0.00084, "longest_run": "Our DFT code, HSE06 relaxation (12 atoms, 75 k-points, 4 steps): 3.0 min on 16 vCPUs (Intel Xeon)"}, {"method": "HSE06", "program": "VASP 6.6.1", "values": {"formation energy": -0.497}}, {"method": "HSE06+D3", "program": "our DFT code", "values": {"formation energy": -0.544}, "vCPU_hours": 0.73, "longest_run": "Our DFT code, HSE06+D3 relaxation (12 atoms, 75 k-points, 7 steps): 1.9 min on 16 vCPUs (AMD EPYC)"}, {"method": "HSEsol", "program": "our DFT code", "values": {"formation energy": -0.512}, "vCPU_hours": 1.0, "H100_GPU_hours": 0.00084, "longest_run": "Our DFT code, HSEsol relaxation (12 atoms, 75 k-points, 5 steps): 3.5 min on 16 vCPUs (AMD EPYC)"}, {"method": "PBE0", "program": "our DFT code", "values": {"formation energy": -0.522}, "vCPU_hours": 0.77, "H100_GPU_hours": 0.00084, "longest_run": "Our DFT code, PBE0 relaxation (12 atoms, 75 k-points, 5 steps): 2.6 min on 16 vCPUs (AMD EPYC)"}, {"method": "r²SCAN0", "program": "our DFT code", "values": {"formation energy": -0.563}, "vCPU_hours": 0.91, "H100_GPU_hours": 0.00084, "longest_run": "Our DFT code, r²SCAN0 relaxation (12 atoms, 75 k-points, 6 steps): 3.1 min on 16 vCPUs (AMD EPYC)"}, {"method": "r²SCANh", "program": "our DFT code", "values": {"formation energy": -0.534}, "vCPU_hours": 0.44, "H100_GPU_hours": 0.00084, "longest_run": "Our DFT code, r²SCANh relaxation (12 atoms, 75 k-points, 4 steps): 78 s on 16 vCPUs (AMD EPYC)"}, {"method": "HSE06, corrected for spin–orbit coupling", "program": "our DFT code", "structure_from": "HSE06", "spin_orbit_shift_from": {"formation energy": "r²SCAN+SOC in our DFT code"}, "values": {"formation energy": -0.504}, "vCPU_hours": 0.13, "longest_run": "Our DFT code, r²SCAN+SOC single point with density of states (12 atoms, 144 k-points, 1,152-point k-mesh for the density of states): 16 s on 16 vCPUs (AMD EPYC)"}], "the RPA": [{"method": "RPA", "program": "VASP 6.6.1", "structure_from": "r²SCAN", "uncertainty_of_the_calculation": {"formation energy": 0.03, "cohesive energy": 0.1}, "notes": ["The RPA's orbitals, r²SCAN's and not PBEsol's, were chosen here partly because they matched measured energies and volumes slightly better, in tests that may have included this crystal."], "values": {"formation energy": -0.44, "cohesive energy": 4.7}}]}, "without_a_value": [{"methods": ["AFQMC on cohesion, on r²SCAN in our DFT code"], "why": "Our set-up doesn't run it: AFQMC isn't set up for Hf, for want of an atomic dataset with which its Hartree–Fock and RPA parts are known to be sound."}, {"methods": ["diffusion Monte Carlo on cohesion, on r²SCAN in our DFT code"], "why": "Our set-up doesn't run it: This tool has no energy for a free atom of Hf."}]}